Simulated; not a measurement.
{"formula": "AgFeCr4Se8", "space_group": "F-43m", "property": "magnetocrystalline anisotropy and orbital moments", "method": {"name": "r²SCAN with spin–orbit coupling, by second variation with a local stand-in for r²SCAN's exchange–correlation kernel in the spins' response", "program": "dft", "known_error": "We haven't tested its orbital moments against measurements."}, "notes": ["The crystal and its order are cubic, so to second order in the coupling no direction is favoured. The fourth-order constant that is left isn't calculated.", "Orbital moments are means over a site's atoms, within atomic spheres, in second variation, and positive where parallel to the atom's spin.", "The finest k-mesh has 64 points, with 165 empty bands and a smearing of 0.05 eV.", "An element's sites are numbered as they come in the structure.", "The remaining notes are on the crystal's structure and ground state.", "r²SCAN's large moments can open a gap in a chalcogenide or pnictide of Fe, Co or Ni that is really a metal, as FeSe is, though a real gap may also be over twice as wide.", "r²SCAN can choose the wrong magnetic order, or give one to a crystal that really has none."], "values": {"anisotropy_constant_MJ_per_m3": null, "spin_magnetisation_T": 0.27, "orbital_moments_μB": {"spins along a": {"Ag": 0.006, "Fe": 0.071, "Cr": -0.007, "Se1": 0.005, "Se2": 0.005}}}, "structure": {"cell": {"a": 10.6}, "sites": [["Ag", "4a", 0, 0, 0], ["Fe", "4c", 0.25, 0.25, 0.25], ["Cr", "16e", 0.6268, 0.6268, 0.6268], ["Se", "16e", 0.3826, 0.3826, 0.3826], ["Se", "16e", 0.8614, 0.8614, 0.8614]], "relaxed_in": "r²SCAN", "starting_structure": "a calculated one, made by putting other elements into a structure from the Materials Project or the Crystallography Open Database and relaxing it with the learned potential PET-OMat"}, "ground_state": {"method": "r²SCAN", "program": "dft", "energy_above_hull_meV_per_atom": 0, "magnetic_order": "ferrimagnetic"}, "notes_on_the_results": {"notes": ["In the calculated order, spins are parallel out to 3.80 Å, and opposed in all of the Cr–Fe pairs at 4.40 Å. The real crystal's pattern can be another.", "Spin–orbit coupling is added to the collinear state by second variation. In r²SCAN the spin moments within atomic spheres are Ag −0.06, Fe −3.58, Cr 2.88, Se1 −0.16, Se2 −0.17 μB. Without spin–orbit coupling, and on a rough k-mesh, the gap is about 0.2 eV."]}, "run_times": {"this_property": ["r²SCAN single point with force-theorem magnetic anisotropy (14 atoms, 4×4×4 k-mesh, spin-polarised): 1.8 min on 4 vCPUs (AMD EPYC)."]}}